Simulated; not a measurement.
{"formula": "InBr3", "space_group": "C2/m", "property": "relaxed structure and ground state", "method": {"name": "rVV10", "program": "VASP 6.6.1", "in_general": "The crystal is relaxed with density functional theory in VASP, a plane-wave PAW code, using rVV10, a nonlocal van der Waals functional, with spin. DFT starts from a learned potential's guess (PET-MAD or PET-OMat) where that lies near the starting structure, and from the starting structure too where the guess goes far. A few collinear magnetic orders are tried wherever a moment survives, and the relaxation keeps the starting symmetry unless such an order lowers it. All this is at 0 K, for perfectly ordered crystals, without zero-point energy, spin–orbit coupling or a Hubbard U. VASP gives the energies, forces and stresses, and our own optimiser moves the atoms and the cell, with the stress corrected for the finite cutoff."}, "values": {"volume_Å3_per_atom": 31.74, "density_g_per_cm3": 4.64, "formation_energy_eV_per_atom": -0.79, "band_gap_eV": 1.91, "least_direct_gap_eV": 1.99, "magnetic_order": "none"}, "structure": {"cell": {"a": 6.83, "b": 11.822, "c": 6.67, "beta": 109.45}, "sites": [["In", "4g", 0, 0.1666, 0], ["Br", "4i", 0.237, 0, 0.2547], ["Br", "8j", 0.2474, 0.1711, 0.7498]], "relaxed_in": "rVV10", "starting_structure": "a measured one from the Crystallography Open Database", "before_relaxation": {"space_group": "C2/m", "cell": {"a": 6.646, "b": 11.641, "c": 6.633, "beta": 108.99}, "sites": [["In", "4g", 0, 0.1666, 0], ["Br", "4i", 0.2309, 0, 0.2462], ["Br", "8j", 0.2466, 0.1746, 0.7579]]}}, "measured": ["Measured at an unlisted temperature: a = 6.646 Å, b = 11.641 Å, c = 6.633 Å and β = 108.99° (Staffel and Meyer, Zeitschrift für anorganische und allgemeine Chemie 563, 27, 1988; COD 1539511). The relaxed volume is 4.7% larger. In the measured cell, the relaxed fractional coordinates put every atom within 0.07 Å of its measured place."], "notes_on_the_results": {"notes": ["Relaxed InBr₃: space group C2/m, 8 atoms in the primitive cell, 31.74 Å³ per atom, 4.64 g/cm³", "Neighbours: In has 6 Br (4 at 2.74 and 2 at 2.75 Å) [InBr₆ octahedron]. Br1 has 2 In at 2.75 Å (92° apart). Br2 has 2 In at 2.74 Å (92° apart). The shortest In–In distance is 3.94 Å.", "The strongest bonds, judged by their lengths, form layers, and the shortest contact between those is Br–Br at 3.83 Å.", "Formation energy: −0.790 eV per atom, from fcc In (space group Fm-3m, not its usual form) and solid Br₂ (space group Cmce).", "Magnetism: no moments survive from a start with parallel spins.", "Band gap (rVV10): 1.91 eV, indirect, from the zone-boundary point k = (0, 1, 0) to Γ. The least direct gap is 1.99 eV, at Γ. Here k is in the reciprocal axes of the conventional cell."]}, "run_times": {"this_calculation": ["VASP, rVV10 single point (8 atoms, 3×3×3 k-mesh, spin-polarised, light settings): 94 s on 16 vCPUs (AMD EPYC).", "The learned potential PET-OMat, finite-difference Hessian to precondition DFT's relaxation, 2 runs (8 atoms): 7 to 10 s each on 4 vCPUs (AMD EPYC).", "VASP, rVV10 relaxation, 2 runs (8 atoms): 2.0 min (100 k-points, 3 steps) and 3.9 min (3×3×3 k-mesh, 6 steps) on 16 vCPUs (AMD EPYC).", "VASP, rVV10 single point with band energies (8 atoms, 36 k-points, bands at 79 k-points): 61 s on 16 vCPUs (AMD EPYC).", "Together these used 2.3 vCPU-hours."]}}